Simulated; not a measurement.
{"formula": "AgCdSb", "space_group": "F-43m", "property": "Bader charges", "method": {"name": "r²SCAN+rVV10, with Bader's analysis of the density", "program": "our DFT code", "known_error": "In our tests on over 100 crystals, our DFT code's and VASP's mean charges of an element differed by 0.01 e in the median, and by about 0.3 e at most, in perchlorates, where our DFT code's match a calculation with all the electrons."}, "notes": ["A Bader charge is not an oxidation state: in a salt it's usually smaller, and in an alloy it also counts how the atoms share the space.", "Our own script averages the atoms' charges, and gives any maximum of the density on a bond between two like atoms of a non-metal or metalloid to those atoms.", "Electrons between the atoms, as in an electride, count as an atom's unless the density has a maximum there.", "The values leave out spin–orbit coupling."], "structure": {"cell": {"a": 6.578}, "sites": [["Ag", "4a", 0, 0, 0], ["Cd", "4c", 0.25, 0.25, 0.25], ["Sb", "4d", 0.75, 0.75, 0.75]], "relaxed_in": "r²SCAN+rVV10", "starting_structure": "a calculated one from the Materials Project"}, "values": {"mean_charges_e": {"Ag": -0.25, "Cd": 0.46, "Sb": -0.2}, "mean_basin_volumes_Å3": {"Ag": 20.0, "Cd": 20.9, "Sb": 30.3}}, "ground_state": {"method": "r²SCAN+rVV10", "program": "our DFT code", "energy_above_hull_meV_per_atom": 70, "magnetic_order": "none"}, "run_times": {"this_property": ["Our DFT code, r²SCAN+rVV10 single point with Bader charges (3 atoms, 14×14×14 k-mesh): 12 s on 4 vCPUs (AMD EPYC)."]}}